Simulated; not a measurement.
{"formula": "Ta3Au4", "space_group": "I4/mmm", "property": "relaxed structure and formation energy", "method": {"name": "r²SCAN", "program": "our DFT code", "known_error": "On alloys and other crystals with few anions or none in our tests, it missed measured formation enthalpies by 0.05 eV per atom and volumes by 1.5% on average. Its competing phases and elements may have used any of our builds. Put on one zero, their energies agreed within 0.13 meV per atom in nine of ten, but about one magnetic run in fifty ended in another state."}, "notes": ["A learned potential took the relaxation's first steps, and DFT finished it. No distortion of lower symmetry was looked for, except any that an order of spins or orbitals brings, so the crystal may be unstable against one.", "The values with spin–orbit coupling rest on a further run, with no atom moved. All the others leave it out. In our tests on six compounds, our DFT code and VASP differed by 0.01 eV per atom on average in the coupling's effect on the formation energy.", "The hull is built from a list of measured and predicted phases of these elements, in the same method. Most of those were relaxed by a learned potential and then loosely by DFT, which in a few left the potential's cell as it was.", "In our tests the cohesive energies of 22 transition metals missed by 0.4 eV per atom on average, and a compound carries its elements' errors in proportion.", "The states at the Fermi level are averaged over about 0.1 eV.", "A label such as Ta1 counts that element's sites, in the structure's order.", "The formation energy is relative to bcc Ta and fcc Au.", "Our list of phases has no other structure of this formula, so none was compared."], "caution": "Some of these results are doubtful; see the notes after them.", "values": {"formation_energy_eV_per_atom": -0.06, "energy_above_hull_meV_per_atom": 65, "cohesive_energy_eV_per_atom": 5.43, "band_gap_eV": 0.0, "states_at_fermi_level_per_eV_per_atom": 0.7, "unenhanced_sommerfeld_coefficient_mJ_per_K2_per_mol_of_atoms": 1.64, "density_g_per_cm3": 18.11, "volume_Å3_per_atom": 17.43, "magnetic_order": "none", "kind_of_order_is_decided_in_this_method": false, "list_of_orders": [{"order": "spins opposed in all of the Ta2–Ta2 pairs at 8.86 Å (0.3 μB on Ta)", "energy_meV_per_magnetic_atom": -2.7}, {"order": "parallel spins (0.3 μB on Ta)", "energy_meV_per_magnetic_atom": 0}, {"order": "no moments", "energy_meV_per_magnetic_atom": 2.9}], "formation_energy_with_spin_orbit_eV_per_atom": -0.095, "band_gap_with_spin_orbit_eV": 0.0, "states_at_fermi_level_with_spin_orbit_per_eV_per_atom": 0.69, "dimensions_of_bonding": 3, "is_polar": false, "nearest_neighbours_Å": {"Au–Au": 2.83, "Ta–Au": 2.84, "Ta–Ta": 2.84}, "neighbours": {"Ta1": "10 Au (8 at 2.84 and 2 at 2.91 Å) and 4 Ta at 3.43 Å", "Ta2": "8 Ta (4 at 2.84 and 4 at 3.43 Å) and 6 Au (4 at 2.86, 1 at 2.97 and 1 at 3.00 Å)", "Au1": "4 Au at 2.83 Å and 6 Ta (4 at 2.86, 1 at 2.91 and 1 at 3.00 Å)", "Au2": "5 Au (4 at 2.83 and 1 at 2.93 Å) and 5 Ta (4 at 2.84 and 1 at 2.97 Å)"}, "lowest_mixture_of_other_formulas": [{"formula": "Ta3Au2", "space_group": "I4/mmm", "share_of_atoms": 0.571, "formation_energy_eV_per_atom": -0.172, "structure_is_by_analogy": true}, {"formula": "TaAu4", "space_group": "I4/mmm", "share_of_atoms": 0.429, "formation_energy_eV_per_atom": -0.062, "structure_is_from": "Alexandria"}], "energy_above_that_mixture_meV_per_atom": 65}, "structure": {"cell": {"a": 3.434, "c": 20.693}, "sites": [["Ta", "2a", 0, 0, 0], ["Ta", "4e", 0, 0, 0.2857], ["Au", "4e", 0, 0, 0.1408], ["Au", "4e", 0, 0, 0.4292]], "relaxed_in": "r²SCAN", "before_relaxation": {"source": "a calculated one from the Alexandria database", "space_group": "I4/mmm", "cell": {"a": 3.46, "c": 20.897}, "sites": [["Ta", "2a", 0, 0, 0], ["Ta", "4e", 0, 0, 0.2849], ["Au", "4e", 0, 0, 0.1413], ["Au", "4e", 0, 0, 0.4293]]}}, "notes_on_the_results": {"notes": ["In a separate calculation of its elastic constants at 0 K, a strain lowered the structure's energy, so it came out mechanically unstable. These values are for it undistorted.", "The magnetic order is undecided, since the lowest states are too close to rank with confidence. One of them has a net moment of 0.7 μB per formula unit, and the values are for another.", "This is the lowest state found from nine collinear starts. The list's distances and energies, per magnetic atom, are from rougher runs with fewer k-points, on the structure relaxed from parallel spins. With the two compared states relaxed and with the full k-points, this state lies 1.9 meV per magnetic atom below parallel spins. The atoms that count as magnetic here are 2/3 of the Ta."]}, "run_times": {"relaxation_and_ground_state": ["The learned potential PET-MAD, first guess at the structure, which DFT may not use (7 atoms): 14 s on 4 vCPUs (Intel Xeon).", "Our DFT code, r²SCAN single point, 16 runs: from 4 s (7 atoms, 256 k-points, light settings) to 85 s (7 atoms, 784 k-points, spin-polarised) on 4 vCPUs, summing to 9.3 min.", "Our DFT code, r²SCAN relaxation, 2 runs (7 atoms, 324 k-points, 5 steps): 14 s and 47 s (spin-polarised) on 4 vCPUs (Intel Xeon 6975P-C).", "Our DFT code, r²SCAN single point with band energies (7 atoms, 400 k-points, bands at 198 k-points): 18 s on 4 vCPUs (AMD EPYC 9R45).", "Our DFT code, r²SCAN single point with density of states (7 atoms, 144 k-points, 1,152-point k-mesh for the density of states): 11 s on 4 vCPUs (Intel Xeon 6975P-C).", "Our DFT code, r²SCAN+SOC single point with density of states (7 atoms, 144 k-points, 1,152-point k-mesh for the density of states): 26 s on 4 vCPUs (AMD EPYC 9R45).", "Together these used 46 vCPU-minutes."]}}